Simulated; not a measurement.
{"material": "amorphous SiO₂/largely crystalline HfO₂ with an oxide layer of 75% Dy and 25% Sc", "family": "dipole layers between amorphous silica and largely crystalline hafnia", "design": {"dopant": "Sc", "codopant": "Dy", "share": 75}, "added_cations_1e14_per_cm2": {"Dy": 5.44, "Sc": 1.81}, "method": "Learned potentials made this structure. NEP89 quenched the two films, and PET-MAD relaxed them, and then, with every mass set to 25 u, melted the middle of the stack at 5000 K, held it at 3200 K for 4.5 ps, cooled it to 1400 K in 9 ps and then to 100 K, and relaxed it. r²SCAN in our DFT code at 500 eV (PAW, Γ point, dipole correction) then relaxed it for up to 12 steps, towards 0.12 eV/Å. Atoms tagged 0 stayed where the potentials put them, and those tagged 2 moved as one body. The undoped stacks' and crystalline oxides' values were calculated beforehand in our DFT code, with the same PAW files. A threshold shift is the vacuum step of a blank, which is the same stack with a layer of HfO₂, less this stack's. The learned potential is poor for open 4f shells, so it melted Y in place of Dy, and only the DFT relaxation tells the two apart. There Dy is trivalent, with its 4f electrons held in the core, so their levels are left out of the gap.", "check_against_measurements": "This method missed its check: for six elements, differences between mean shifts were 0.32 V off, where 0.25 was allowed and predicting no change gives 0.44. That supports a large change's direction, and not its size. The other quantities are unchecked. Measured with Dy alone, in other stacks: about −0.25 V from a 1 nm cap, of which an unknown share reached the interface (Van Elshocht et al., Journal of Vacuum Science and Technology B 27, 209, 2009). Measured with Sc alone, in other stacks: −0.05 V for a whole film of its oxide, with fixed charge taken out (Adachi et al., ECS Transactions 11(4), 157, 2007).", "limits": "There is no silicon channel, gate metal or fixed charge, and the layer was put at the interface by hand. The potentials have no explicit long-range electrostatics. PET-MAD's energies favour large dipoles more than r²SCAN's do, so it probably exaggerates differences between layers. The slab's free faces can set its gap. The melt's height is fixed by an assumed volume for each oxide, which the added thickness mostly repeats.", "note": "This is one small glass. Its step scatters from glass to glass by 0.6 to 1.2 V, depending on the layer, so only the mean of many is a prediction. A state's shares are as our DFT code divides it among the atoms, and another division would give other shares.", "caution": "Some of these results are doubtful; see the notes after them.", "zero_of_the_shifts": "The blank only adds HfO₂ to HfO₂, which should shift nothing, yet its vacuum step lies 0.26 ± 0.05 V from that of the stack with no layer, for an unknown cause. So the zero of these shifts is unsure by about that much, and those from the blank were mostly more negative than the measured ones.", "threshold_shift_of_all_cells_V": {"mean": -0.432, "standard_error": 0.078, "cells": 127, "mean_from_the_stack_with_no_layer": -0.169}, "r2SCAN": {"vacuum_step_hafnia_less_silica_eV": -1.831, "slab_gap_eV": 3.695, "highest_filled_state_shares": {"O": 0.95, "Si": 0.03, "Hf": 0.0, "Dy": 0.02, "Sc": 0.0}, "lowest_empty_state_shares": {"O": 0.43, "Si": 0.0, "Hf": 0.55, "Dy": 0.01, "Sc": 0.01}, "threshold_shift_V": 1.377, "largest_force_left_eV_per_angstrom": 0.152, "dopants": {"Dy": {"effective_coordination_number": 5.52, "oxygen_bond_angstrom": 2.263, "share_of_its_oxygens_on_Si": 0.22, "share_of_its_oxygens_on_Hf": 0.74}, "Sc": {"effective_coordination_number": 4.84, "oxygen_bond_angstrom": 2.06, "share_of_its_oxygens_on_Si": 0.2, "share_of_its_oxygens_on_Hf": 0.7}}, "Si_O_Si_bridges": 42, "oxygens_on_one_Si": 12, "O_O_bonds": 0}, "structure_from_the_learned_potentials": {"cell_angstrom": [10.5, 10.5, 29.0], "elements": "O O Si Si Si O O O Si O O Si O O Si O Si O Si Si O O O O O Si O Si O O O O Si O Si Si O O Si O O O O Si O O O O O O Si O O Si O O O O O O Si O Si O Si Si O O O Si Si O O O O O O O Hf O O Hf O Hf O Hf Hf O Hf O Hf Hf O O Hf O O O Hf O O O O O O Hf O O Hf O O Hf O O Hf O Hf O Hf O Hf Hf Hf O Hf O Hf O O O Hf O O O O O O O O O Hf O O Hf O O Dy Dy O O O O Dy O Dy O Sc O O Dy Dy O O Sc", "tags": "11100011100110011011101000011110000000100010011110101111001111101011100022111121112122111221121122212221122111211111211112212211121212112211111211111111111111111111", "positions_angstrom": [[4.986, 9.047, 10.399], [9.571, 0.854, 10.611], [0.478, 5.872, 11.039], [5.177, 0.056, 6.888], [10.236, 8.836, 7.274], [8.065, 0.122, 8.588], [5.243, 4.14, 10.749], [1.739, 10.281, 10.419], [6.01, 1.086, 12.846], [1.141, 4.42, 7.668], [4.697, 5.555, 5.708], [2.352, 5.394, 13.452], [9.934, 10.087, 14.681], [2.021, 5.082, 5.303], [1.091, 3.98, 6.102], [1.672, 5.971, 12.098], [4.366, 7.717, 10.999], [6.965, 6.523, 6.851], [9.107, 10.12, 9.724], [4.719, 4.98, 9.465], [1.084, 6.109, 9.558], [5.476, 10.496, 8.451], [8.102, 6.781, 9.27], [4.266, 1.364, 6.489], [8.49, 2.088, 6.859], [3.159, 6.142, 5.834], [2.283, 10.496, 5.518], [5.14, 0.105, 10.034], [10.086, 4.576, 11.514], [1.584, 2.385, 10.387], [4.652, 6.552, 9.908], [9.384, 10.019, 6.478], [2.674, 8.983, 6.032], [4.204, 9.258, 6.609], [2.622, 1.268, 6.502], [8.585, 3.684, 6.515], [8.774, 4.814, 7.695], [2.877, 6.382, 7.421], [2.31, 1.142, 9.698], [6.706, 0.15, 6.282], [2.934, 7.616, 5.15], [1.292, 8.655, 6.863], [10.308, 7.303, 14.315], [8.154, 0.487, 7.01], [1.854, 2.555, 5.923], [8.298, 9.043, 10.654], [3.189, 4.556, 9.219], [7.523, 1.193, 13.342], [5.237, 2.53, 12.874], [9.471, 7.399, 7.082], [5.08, 4.036, 12.373], [7.084, 4.106, 5.924], [7.6, 6.79, 11.88], [0.305, 8.832, 14.054], [6.064, 0.629, 11.27], [5.051, 7.272, 12.406], [10.009, 3.853, 5.669], [5.543, 4.683, 8.072], [2.844, 10.312, 12.879], [9.975, 7.119, 11.175], [8.477, 7.453, 10.695], [9.664, 2.888, 13.967], [2.047, 9.455, 11.759], [2.164, 1.002, 8.061], [6.406, 6.577, 12.949], [2.068, 5.464, 8.484], [2.471, 6.559, 14.558], [3.886, 1.12, 10.079], [5.23, 0.224, 14.02], [8.352, 6.4, 7.714], [6.032, 5.204, 6.598], [10.206, 9.215, 8.855], [9.482, 3.245, 22.206], [1.976, 10.105, 21.587], [9.876, 1.654, 20.16], [4.932, 1.661, 16.833], [6.84, 7.053, 14.398], [10.204, 4.993, 20.329], [3.419, 8.506, 22.035], [7.465, 8.611, 17.014], [2.146, 3.184, 18.081], [8.967, 8.296, 18.322], [10.061, 8.589, 23.85], [5.719, 3.426, 20.603], [2.007, 1.51, 23.512], [3.188, 1.469, 21.849], [3.416, 10.343, 14.777], [5.163, 5.567, 20.86], [8.708, 1.729, 18.227], [4.236, 3.287, 22.002], [8.794, 1.326, 22.001], [1.01, 6.705, 16.039], [2.137, 7.045, 17.929], [6.918, 4.661, 22.746], [6.14, 10.472, 20.746], [10.057, 3.402, 18.145], [9.873, 6.939, 21.964], [7.32, 7.652, 23.777], [6.044, 6.525, 22.825], [10.055, 5.189, 15.974], [9.987, 10.08, 21.71], [1.612, 3.461, 21.712], [2.088, 8.557, 23.666], [7.003, 2.009, 21.322], [4.211, 9.303, 16.432], [0.733, 6.832, 23.425], [1.83, 6.721, 21.727], [1.981, 1.577, 20.121], [6.151, 7.336, 19.818], [2.402, 5.044, 19.874], [1.999, 4.936, 23.735], [0.628, 10.43, 19.945], [10.108, 1.528, 16.497], [5.184, 9.371, 19.118], [0.614, 10.293, 16.538], [4.858, 4.86, 16.518], [8.827, 5.149, 21.966], [7.49, 4.765, 16.347], [0.925, 3.39, 19.726], [4.768, 6.877, 18.253], [1.019, 6.709, 19.773], [3.13, 5.082, 22.026], [0.619, 3.294, 23.406], [10.068, 6.486, 18.279], [8.489, 8.448, 22.372], [10.003, 1.328, 23.694], [3.491, 8.558, 18.236], [7.499, 3.498, 18.769], [10.436, 8.408, 16.821], [7.486, 10.242, 22.37], [3.46, 5.097, 17.933], [10.023, 5.119, 23.747], [7.692, 8.803, 20.059], [5.504, 8.297, 21.588], [7.518, 6.683, 21.331], [2.017, 10.141, 18.23], [4.049, 6.672, 23.087], [4.415, 10.429, 22.273], [6.288, 4.934, 13.019], [0.133, 8.479, 19.78], [8.792, 4.96, 17.819], [7.14, 0.688, 18.996], [2.95, 8.122, 20.136], [0.795, 10.178, 23.3], [2.193, 1.104, 15.774], [7.522, 6.497, 18.52], [9.497, 5.082, 13.803], [10.454, 2.399, 11.689], [7.568, 1.664, 16.508], [4.725, 1.486, 20.243], [9.746, 10.352, 18.309], [1.247, 4.304, 13.974], [6.276, 6.611, 16.388], [0.64, 9.109, 12.511], [3.476, 1.573, 18.345], [3.704, 4.636, 12.974], [6.069, 3.332, 17.088], [4.76, 3.637, 18.812], [1.667, 9.047, 15.063], [0.975, 3.253, 15.959], [6.207, 10.39, 17.074], [2.065, 5.035, 16.552], [2.833, 8.102, 11.332], [8.759, 1.348, 14.788]]}, "structure_after_r2SCAN": {"cell_angstrom": [10.5, 10.5, 29.0], "elements": "O O Si Si Si O O O Si O O Si O O Si O Si O Si Si O O O O O Si O Si O O O O Si O Si Si O O Si O O O O Si O O O O O O Si O O Si O O O O O O Si O Si O Si Si O O O Si Si O O O O O O O Hf O O Hf O Hf O Hf Hf O Hf O Hf Hf O O Hf O O O Hf O O O O O O Hf O O Hf O O Hf O O Hf O Hf O Hf O Hf Hf Hf O Hf O Hf O O O Hf O O O O O O O O O Hf O O Hf O O Dy Dy O O O O Dy O Dy O Sc O O Dy Dy O O Sc", "tags": "11100011100110011011101000011110000000100010011110101111001111101011100022111121112122111221121122212221122111211111211112212211121212112211111211111111111111111111", "positions_angstrom": [[5.217, 9.111, 10.54], [9.607, 0.906, 10.514], [0.452, 5.818, 10.991], [5.177, 0.056, 6.888], [10.236, 8.836, 7.274], [8.065, 0.122, 8.588], [5.458, 4.198, 10.677], [1.637, 10.455, 10.459], [6.331, 1.089, 12.659], [1.141, 4.42, 7.668], [4.697, 5.555, 5.708], [2.517, 5.226, 13.148], [10.179, 9.625, 14.531], [2.021, 5.082, 5.303], [1.091, 3.98, 6.102], [1.8, 5.922, 11.877], [4.432, 7.757, 10.812], [6.965, 6.523, 6.851], [9.128, 10.136, 9.7], [4.794, 5.039, 9.455], [0.963, 6.085, 9.479], [5.476, 10.496, 8.451], [8.098, 6.813, 9.254], [4.266, 1.364, 6.489], [8.49, 2.088, 6.859], [3.159, 6.142, 5.834], [2.283, 10.496, 5.518], [5.247, 0.136, 10.025], [10.143, 4.484, 11.526], [1.755, 2.526, 10.281], [4.885, 6.631, 9.759], [9.384, 10.019, 6.478], [2.674, 8.983, 6.032], [4.204, 9.258, 6.609], [2.622, 1.268, 6.502], [8.585, 3.684, 6.515], [8.774, 4.814, 7.695], [2.877, 6.382, 7.421], [2.376, 1.196, 9.671], [6.706, 0.15, 6.282], [2.934, 7.616, 5.15], [1.292, 8.655, 6.863], [10.59, 6.897, 14.127], [8.154, 0.487, 7.01], [1.854, 2.555, 5.923], [8.392, 9.076, 10.686], [3.221, 4.697, 9.329], [7.849, 1.065, 13.149], [5.71, 2.59, 12.84], [9.471, 7.399, 7.082], [5.291, 4.026, 12.285], [7.084, 4.106, 5.924], [7.352, 6.989, 11.762], [0.568, 8.428, 13.84], [6.294, 0.803, 11.058], [4.8, 7.233, 12.314], [10.009, 3.853, 5.669], [5.543, 4.683, 8.072], [3.062, 10.007, 12.646], [9.854, 6.964, 11.249], [8.434, 7.476, 10.685], [10.118, 2.525, 13.887], [2.122, 9.347, 11.516], [2.164, 1.002, 8.061], [6.244, 6.738, 12.886], [2.068, 5.464, 8.484], [2.839, 6.339, 14.266], [3.922, 1.05, 10.129], [5.476, 0.139, 13.686], [8.352, 6.4, 7.714], [6.032, 5.204, 6.598], [10.206, 9.215, 8.855], [9.951, 2.786, 21.862], [2.445, 9.647, 21.243], [10.337, 1.214, 19.82], [5.38, 1.213, 16.483], [6.578, 7.364, 14.305], [10.691, 4.51, 20.047], [3.888, 8.047, 21.691], [7.928, 8.135, 16.75], [2.541, 2.744, 17.717], [9.407, 7.875, 18.056], [10.53, 8.13, 23.506], [6.157, 2.921, 20.205], [2.476, 1.052, 23.168], [3.657, 1.01, 21.505], [3.79, 9.97, 14.476], [5.616, 5.112, 20.49], [9.143, 1.288, 17.917], [4.705, 2.829, 21.658], [9.263, 0.868, 21.657], [1.474, 6.292, 15.748], [2.546, 6.577, 17.617], [7.387, 4.203, 22.402], [6.604, 9.99, 20.397], [10.449, 2.994, 17.845], [10.342, 6.48, 21.62], [7.789, 7.193, 23.433], [6.513, 6.067, 22.481], [10.528, 4.812, 15.864], [10.456, 9.622, 21.366], [2.081, 3.002, 21.368], [2.557, 8.098, 23.322], [7.476, 1.548, 20.936], [4.585, 8.943, 16.142], [1.202, 6.373, 23.081], [2.299, 6.262, 21.383], [2.451, 1.134, 19.78], [6.556, 6.846, 19.477], [2.852, 4.588, 19.52], [2.468, 4.478, 23.391], [1.1, 9.982, 19.619], [10.523, 1.104, 16.248], [5.653, 8.878, 18.75], [1.02, 9.864, 16.272], [5.331, 4.391, 16.197], [9.296, 4.69, 21.622], [8.024, 4.443, 15.802], [1.365, 2.925, 19.389], [5.167, 6.416, 17.88], [1.441, 6.238, 19.47], [3.6, 4.623, 21.682], [1.088, 2.835, 23.062], [10.38, 6.051, 18.126], [8.958, 7.99, 22.028], [10.472, 0.87, 23.35], [3.913, 8.101, 17.899], [7.876, 3.054, 18.365], [10.914, 7.948, 16.601], [7.956, 9.783, 22.026], [3.893, 4.633, 17.585], [10.492, 4.661, 23.403], [8.147, 8.342, 19.749], [5.973, 7.838, 21.244], [7.981, 6.228, 20.98], [2.449, 9.691, 17.928], [4.518, 6.214, 22.743], [4.884, 9.971, 21.929], [6.26, 5.095, 13.066], [0.648, 8.041, 19.482], [9.183, 4.545, 17.475], [7.577, 0.207, 18.645], [3.458, 7.661, 19.802], [1.264, 9.72, 22.956], [2.602, 0.702, 15.533], [7.845, 5.979, 18.17], [9.662, 4.721, 13.843], [10.63, 2.343, 11.559], [7.979, 1.211, 16.208], [5.175, 1.008, 19.876], [10.173, 9.902, 18.023], [1.404, 4.21, 13.762], [6.649, 6.187, 16.082], [0.812, 8.807, 12.309], [3.878, 1.121, 17.954], [3.767, 4.329, 12.686], [6.48, 2.841, 16.691], [5.151, 3.139, 18.444], [1.975, 8.689, 14.758], [1.364, 2.859, 15.644], [6.638, 9.894, 16.749], [2.587, 4.603, 16.14], [2.859, 8.129, 10.74], [9.152, 0.932, 14.545]]}, "notes_on_the_results": {"known_limit": "Where our DFT code holds a lanthanide's 4f shell in the core, it uses pslibrary's PAW files with an added f projector. That projector was set by agreement with VASP, so a repeat in VASP isn't wholly independent. "}, "run_times": ["melt and quench of 2 cells with the learned potential PET-MAD, 64 runs (164 atoms): 2,870 to 5,125 s each on 4 vCPUs (AMD EPYC).", "r²SCAN relaxation in our DFT code, 128 runs (164 atoms): 122 to 1,159 s each on 16 vCPUs (AMD EPYC, Intel Xeon).", "HSE06 single point in our DFT code, 4 runs (164 atoms): 461 to 818 s each on 16 vCPUs (AMD EPYC, Intel Xeon)."]}